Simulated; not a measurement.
{"formula": "AgGaGeS4", "space_group": "I-4", "property": "large polarons", "method": {"name": "r²SCAN, by Fröhlich's model and Feynman's solution of it, from the band masses, the Born charges and the vibrations at Γ", "program": "dft", "known_error": "In our tests on six simple semiconductors and halides, the electrons' coupling lay within 20% of the value that follows from measurements in five (listed by Devreese, arXiv:cond-mat/0004497) and was half of it in CuCl (whose measured phonon we took from memory), and holes, edges of d or f bands and compounds of Pb, Bi or Po weren't tested."}, "notes": ["Masses are in electron masses, at the polar phonons' energy from each band edge, and α is the Fröhlich coupling. The model leaves out short-range forces, which can trap a carrier whatever its α.", "Here k is in the reciprocal vectors of the cell that is given.", "The remaining notes are on the crystal's structure and ground state.", "r²SCAN puts Cu's and Ag's filled d levels too high, so such a compound's gap is typically 0.6 to 1.1 eV too narrow, and can close."], "caution": "The crystal's structure or ground state is in some doubt; see the notes after the results.", "values": {"electron_frohlich_coupling": 0.673, "electron_polaron_binding_meV": 23, "electron_polaron_mass_m_e": 0.36, "hole_frohlich_coupling": 1.57, "hole_polaron_binding_meV": 53, "hole_polaron_mass_m_e": 2.4, "mean_longitudinal_polar_phonon_meV": 33}, "structure": {"cell": {"a": 5.737, "c": 9.675}, "sites": [["Ag", "2a", 0, 0, 0], ["Ga", "2b", 0, 0, 0.5], ["Ge", "2c", 0, 0.5, 0.25], ["S", "8g", 0.2187, 0.2435, 0.3646]], "relaxed_in": "r²SCAN", "starting_structure": "a calculated one from the Alexandria database"}, "ground_state": {"method": "r²SCAN", "program": "dft", "energy_above_hull_meV_per_atom": 0, "magnetic_order": "none"}, "notes_on_the_results": {"notes": ["ε∞ is 5.75 and ε₀ is 8.55, and 1/ε∞ − 1/ε₀, as a mean over directions, is 0.0570. The longitudinal polar modes that screen most lie between 8 and 51 meV. One mean stands for them only roughly.", "Electrons, at Γ: the conductivity mass is 0.32, and α uses ⟨√m⟩² = 0.31. Summed over the polar modes, α is 0.67, and with a mean phonon of 33 meV the length √(ħ/2mω) is 19.3 Å. The polaron is bound by 22.5 meV, and its mass is 0.36.", "Holes, at a point near k = (0.64, 0.06, 0.03): the conductivity mass is 1.7, and α uses ⟨√m⟩² = 1.7. Summed over the polar modes, α is 1.57, and with a mean phonon of 33 meV the length √(ħ/2mω) is 8.2 Å. The polaron is bound by 53.2 meV, and its mass is 2.4. With the band's anisotropy, the coupling adds to the polaron's mass, to first order, as α = 1.82 would in a round band. By direction and band, the masses run from about 0.78 to 3.2 or more, so one mass stands for them only roughly.", "Each band within 0.12 eV of an edge is calculated out to 0.4 Å⁻¹ from it, and interpolated smoothly between the calculated directions. The conductivity mass is from the carriers' mean squared speed in those bands, by Boltzmann's weights. Their kT is set to two fifths of the phonons' energy, so that a parabolic band's current would be carried at that energy.", "For the coupling and the range of masses, a band is taken as a parabola in each direction, which understates α and the polaron's mass where it flattens further out. Where it doesn't reach the phonons' energy, the parabola is fitted where it comes nearest to that, and is rough. In the coupling, a split-off band counts by its Boltzmann factor at 300 K, or is left out if it's over 0.04 eV away and flat in some direction. A polaron's mass is the conductivity mass times the factor that Feynman's whole solution gives for the ellipsoid that best fits its band.", "The remaining notes are on the crystal's structure and ground state.", "Learned potentials relaxed some other structures of this formula and put them higher, and DFT didn't calculate them, so one may still be lower."]}, "run_times": {"this_property": ["r²SCAN DFPT Γ-point phonons, permittivity and Born charges with their ground state (7 atoms, 5×5×5 k-mesh, further k-points of its own for the field's response): 24 s on 16 vCPUs (AMD EPYC).", "r²SCAN single point with band energies, 2 runs (7 atoms, 4×4×4 k-mesh): 7 s (bands at 1 k-point) and 16 s (bands at 49 k-points) on 4 vCPUs (Intel Xeon).", "r²SCAN single point with band energies (7 atoms, 4×4×4 k-mesh, bands at 393 k-points): 7 s on 16 vCPUs (AMD EPYC).", "Together these used 9.8 vCPU-minutes."]}}